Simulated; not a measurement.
{"material": "amorphous Si oxynitride with 21% N", "nominal_atomic_percent": {"N": 13.53, "O": 50.89, "Si": 35.59}, "how_its_cells_were_made": "The learned potential PET-MAD-S 1.6 cooled 6 melts of about 103 atoms (starting temperature 4000 to 4400 K) at 88 to 96 K/ps, with its pressure corrected to DFT's, to 45% of their starting temperature, and then to 300 K in a few ps. VASP, in r²SCAN+rVV10 without spin, then relaxed each glass's atoms and volume at 0 K. Springs kept the hot anions from pairing. So fast a quench leaves more disorder than a real glass has, and the composition may really crystallise or unmix.", "cell": "Number 5 of 6. One cell's values scatter about the glass's.", "atoms_in_the_cell": {"N": 14, "O": 51, "Si": 36}, "structure": {"method": "A learned potential's quench, last relaxed in r²SCAN+rVV10 by our DFT code.", "cubic_cell_side_angstrom": 11.481, "positions_angstrom": {"N": [[1.86, 2.01, 8.52], [7.26, 7.3, 3.83], [0.51, 4.13, 7.4], [3.96, 10.27, 1.64], [2.36, 2.47, 0.07], [3.58, 0.58, 5.11], [9.76, 8.08, 8.02], [8.63, 9.29, 2.59], [2.02, 5.95, 6.71], [11.03, 1.68, 6.78], [8.16, 6.18, 6.29], [3.63, 4.61, 0.96], [2.3, 4.52, 9.66], [9.15, 3.98, 11.12]], "O": [[0.66, 9.51, 3.49], [6.07, 5.75, 1.67], [9.32, 8.33, 5.25], [3.76, 0.71, 9.93], [8.74, 1.09, 6.46], [11.44, 2.87, 10.27], [2.94, 11.07, 7.63], [2.96, 5.15, 4.22], [4.39, 1.7, 7.53], [4.8, 1.37, 0.82], [9.26, 2.36, 8.85], [4.59, 3.19, 10.32], [1.33, 4.35, 2.2], [8.17, 10.59, 0.32], [3.27, 9.3, 5.66], [5.75, 8.84, 6.2], [9.1, 3.78, 6.73], [1.2, 10.79, 5.72], [1.57, 6.96, 3.05], [8.06, 5.07, 3.42], [6.14, 4.98, 4.99], [10.06, 6.55, 10.29], [9.29, 10.49, 9.5], [10.27, 10.5, 7.08], [5.92, 11.46, 6.37], [0.59, 6.48, 8.79], [4.79, 8.64, 3.65], [10.63, 7.52, 2.62], [9.93, 8.55, 0.32], [10.98, 10.77, 0.01], [10.81, 6.41, 6.31], [5.61, 2.46, 5.41], [2.96, 2.5, 2.96], [8.34, 5.38, 8.82], [4.68, 5.92, 10.73], [0.16, 8.7, 9.94], [0.95, 8.68, 1.05], [7.48, 10.06, 4.81], [9.43, 1.26, 11.11], [4.31, 6.89, 5.58], [6.6, 4.08, 7.37], [7.74, 9.85, 7.49], [1.83, 2.46, 5.58], [4.13, 4.41, 6.49], [1.3, 0.67, 3.57], [6.28, 8.9, 1.42], [8.43, 6.78, 1.33], [10.47, 11.36, 4.61], [0.42, 4.98, 4.55], [6.53, 11.37, 2.14], [4.1, 7.45, 1.4]], "Si": [[1.55, 5.28, 8.29], [4.54, 8.42, 5.22], [7.43, 10.06, 1.64], [10.88, 7.47, 9.19], [4.73, 8.83, 2.03], [10.18, 0.33, 6.15], [9.51, 2.31, 7.27], [9.46, 11.15, 10.97], [9.49, 7.29, 6.48], [3.23, 0.99, 8.41], [7.46, 5.87, 4.76], [0.51, 10.91, 4.26], [9.4, 8.02, 1.72], [5.01, 11.47, 1.6], [0.63, 8.18, 2.57], [6.75, 10.1, 6.25], [4.64, 6.01, 0.93], [0.49, 5.33, 6.12], [3.35, 5.62, 5.74], [3.75, 4.57, 10.66], [9.15, 5.26, 10.19], [7.41, 6.21, 2.43], [8.03, 4.83, 7.34], [2.78, 10.77, 6.03], [2.43, 1.63, 4.28], [11.36, 9.21, 11.44], [9.8, 2.65, 10.38], [3.92, 1.88, 11.04], [9.25, 9.75, 8.07], [1.0, 2.52, 7.04], [1.53, 2.92, 10.02], [4.9, 1.17, 6.07], [8.16, 8.73, 4.15], [5.62, 3.93, 6.09], [1.54, 5.37, 3.45], [2.56, 3.43, 1.61]]}}, "density": {"method": "The volume that VASP's r²SCAN+rVV10 gave after the learned potential's quench.", "known_error": "It was 4% from the measured density (root mean square) in 45 oxide glasses and dense films.", "g_per_cm3": 2.22}, "thermal_conductivity": {"method": "Calculated by the harmonic theory of Allen and Feldman, in r²SCAN+rVV10 without spin, by our plane-wave PAW DFT code. That relaxed the cell's atoms again at its volume, to 0.003 eV/Å, and found its force constants by perturbation theory, at 500 eV and Γ. They were interpolated to 4×4×4 wavevectors, with the long-ranged forces of the Born charges. A mode's diffusivity sums its couplings to the others by the heat flux, and we gave that sum's delta function a Gaussian's standard deviation of 1.6 meV, which is four spacings of the lower half of the modes. The modes have Bose–Einstein statistics, and the structure is frozen at every temperature. Anharmonicity, the long free paths of sound waves, any electrons' heat and a film's interfaces are left out.", "known_error": "It usually reads low, and it failed its check on films. For about 55 bulk oxide glasses at room temperature, it gave a median 0.8 of the measured value, and 0.65 to 1.1 for eight in ten. About a quarter of those were measured as diffusivities, which we multiplied by our own heat capacities. For 19 oxide and nitride films the median was 0.8 too, but that range was 0.5 to 1.6, and it predicted the changes between one laboratory's films no better than assuming none. In–Zn and In–Ga–Zn oxides read 0.45 to 0.75, and no oxide of Hf or Zr could be checked. Other temperatures are nearly unchecked, and the cold values can be much lower still, as Si₃N₄'s was at 100 K.", "at_300_k_w_per_m_k": 0.843, "along_x_y_and_z_at_300_k_w_per_m_k": [0.763, 0.937, 0.831], "by_temperature_w_per_m_k": {"100 K": 0.384, "150 K": 0.556, "200 K": 0.68, "250 K": 0.773, "300 K": 0.843, "400 K": 0.943, "500 K": 1.01, "600 K": 1.05}}, "dielectric_response": {"method": "Perturbation theory in r²SCAN+rVV10 by our DFT code, on a shifted 2×2×2 mesh, with the ions' part from the harmonic modes at Γ. One soft mode can dominate that part in a cell.", "known_error": "These weren't themselves checked against measurements. In 356 oxide cells both constants were a median 2% above those of a method in VASP, whose static constant erred by about 25% against measured oxides. That one was 1.6 to 1.8 times too high for five of nine films with much La or Zr, and only 0.4 to 0.6 of the four highest measured constants, those of Nb₂O₅, SrTa₂O₆, LaLuO₃ and a bismuth borate.", "electronic_dielectric_constant": 2.35, "static_dielectric_constant": 4.09, "mean_born_charges_e": {"N": -1.9, "O": -1.66, "Si": 3.08}}, "run_times": ["r²SCAN+rVV10 relaxation, perturbation theory with a field and Allen–Feldman sums in our DFT code (101 atoms): 442 s on 16 vCPUs (AMD EPYC)."]}